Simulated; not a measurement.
{"fragment": "Ta(HF)NF4", "formula": "TaHNF5", "face": "ε-TaN(10-11)", "about": "Part of a network of reactions for the thermal atomic layer deposition of TaN on itself. The slab was cut from the crystal at rev-vdW-DF2's lattice (a = 5.210, c = 2.913 Å), and is 9.2 Å thick, with its lowest 58% of atoms held and N outermost. In rev-vdW-DF2 it had the lowest surface energy of 12 endings with the film's own formula, of 4 low-index faces that aren't polar, each in its smallest cell. In rev-vdW-DF2's tests of this slab with Cl, CO and an adatom, a finer k-mesh than the energies' moved an energy of adsorption by up to 0.02 eV (0.7%), a wider cell (where the site was the same) by 0.006 eV (0.3%), and more held layers by 0.03 eV (1.1%), where the percentages are of those energies' mean size. Vibrations are taken on a rigid slab, so by the reduced mass the stretch of a bond to one of its N, other than H's, can be a quarter or more too low. The film is taken to be this form of the crystal, though it may grow in another, or be amorphous.", "method": "Plane-wave PAW DFT. rev-vdW-DF2 made the structures and vibrations, from starts that learned potentials proposed, and r²SCAN+rVV10, optB88-vdW and RPBE are single points on those structures. optB88-vdW is close kin to rev-vdW-DF2, so their agreement shows little, and RPBE has no dispersion, so it binds large fragments too weakly. A star marks what is adsorbed. Each fragment is alone in its cell on a clean face, where a film that grows is crowded and rough. Energies are electronic, with no zero-point energy unless they say so. The slab is Ta48N48, with its lowest 56 atoms held, in a cell of 1.12 nm² by 27.5 Å, with a dipole correction. Its k-mesh is 2×2 shifted for structures and 3×3 shifted for energies, which are extrapolated from a Gaussian smearing of 0.2 eV. Each energy had a search for lower electronic states. rev-vdW-DF2's also tested for a magnet, and the other methods have spin only where it found one. Free molecules and solids were relaxed in rev-vdW-DF2 too, in cells and meshes of their own, and each method has one cutoff for them and the slab. Atoms count as bonded within 1.22 times the sum of their covalent radii plus 0.1 Å, and hollows of different stacking aren't told apart. Wavenumbers are with the slab held still, so by the reduced mass the stretch of a bond to one of its atoms is too low, by up to about half where that atom is much the lighter.", "search": "The learned potential PET-MAD relaxed 112 starts, which were made by docking it at random sites. It then tried 96 changes to the lowest. Another learned potential relaxed 144 more starts. DFT relaxed 3 of the proposed structures.", "known_errors": ["Against 9 binding energies of H, O and small molecules on Ru, Rh and Ir, derived from measurements, the mean absolute error was 0.33 eV (29% of the mean size) in rev-vdW-DF2, 0.49 (43%) in r²SCAN+rVV10, 0.33 (29%) in optB88-vdW and 0.29 (25%) in RPBE. In rev-vdW-DF2, all of them were too strong. RPBE's error is mostly that of NH₃ and two alkanes, which it binds too weakly or not at all. In rev-vdW-DF2, 7 differences between them of over 0.2 eV (0.61 on average) were 25% off, and 100% had the right sign. So rev-vdW-DF2 missed our pass mark (0.2 eV and 25%, with differences under 50% off and 85% right in sign). Trends between faces are barely tested. No measured case had a halogen, a precursor or a large ligand, or was on Mo or a compound.", "In all 26 whole reactions that were checked against tabulated enthalpies (of metal halides, carbonyls and RuO₄), all four methods put the way from the gaseous precursor to the film too far uphill, by a mean 1.6 to 1.9 eV a molecule (47% to 57% of the mean size). Their spread doesn't show this error, and how it's shared among the steps is unknown.", "A random 75 early fragments were searched again, about three times as hard and from another seed. In rev-vdW-DF2 that found a state over 0.1 eV lower (3% of a mean formation energy) in 6 of them, by at most 0.8 eV. The larger ones among them had had about 50 to 65 starts on PET-MAD, where later ones have 112."], "first_starts_that_became_something_else_on_PET-MAD": {"Ta(HF)NF3* + F*": 22, "TaNF4* + F* + H*": 20, "Ta(HF)NF2* + 2 F*": 18, "TaNF3* + 2 F* + H*": 12, "others": 33}, "formation_energy_eV": {"reaction": "Ta(solid) + 5 HF(g) + NH3(g) → Ta(HF)NF4* + 3.5 H2(g)", "rev-vdW-DF2": -7.9, "r²SCAN+rVV10": -8.61, "optB88-vdW": -8.55, "RPBE": -6.62, "range": "1.99 eV, 25% of their mean size (0.71 eV without RPBE)", "signs": "agree"}, "in_rev-vdW-DF2": {"bonded": "Ta to 1 Ta; F to 1 Ta; N to 2 Ta", "bonds_to_the_slab_Å": {"Ta1–Ta(s)": [3.44], "F6–Ta(s)": [2.09], "N8–Ta(s)": [2.1, 2.35]}, "own_bonds_Å": {"Ta1–F2": 2.54, "F2–H3": 0.94, "Ta1–F4": 1.89, "Ta1–F5": 1.92, "Ta1–F6": 2.14, "Ta1–F7": 1.87, "Ta1–N8": 1.87}, "bader_charge_e": -1.3, "bader_charges_e": {"Ta1": 2.87, "F2": -0.7, "H3": 0.72, "F4": -0.66, "F5": -0.68, "F6": -0.74, "F7": -0.63, "N8": -1.48}, "work_function_eV": {"clean": 4.28, "with_it": 4.53}, "d_band_centre_of_the_bonded_atoms_when_clean_eV": 0.84, "largest_move_of_a_slab_atom_Å": 0.16, "wavenumbers_cm-1": "25 44 61 75 88 97 129 136 164 171 204 212 263 275 297 318 373 397 513 609 630 659 874 3762", "structure_Å": "Ta1 0.00 0.00 2.31; F2 0.23 -1.51 4.33; H3 1.17 -1.48 4.32; F4 -1.77 -0.65 2.39; F5 1.84 -0.25 2.78; F6 0.26 -1.97 1.50; F7 -0.25 1.29 3.64; N8 0.03 1.06 0.76; Ta(s) -1.45 0.14 -0.81; Ta(s) 0.75 -2.46 -0.47; Ta(s) 0.69 2.63 -0.47"}, "doubts": ["Some of these results are doubtful; see the notes after them."], "notes_on_the_results": {"doubts": ["In DFT 2 of its 3 starts didn't stay whole, and the lowest of those became TaNF3* + HF* + F*, so this minimum may be a high and short-lived one, whose energy is no guide to how strongly the face binds it."]}, "run_times": ["a search for a fragment's poses with the learned potential PET-MAD (104 atoms): 1,199 s on 16 vCPUs (Intel Xeon).", "relaxations with a learned potential, and not DFT (104 atoms): 46 s on one shared H100.", "rev-vdW-DF2 relaxation of a slab, 4 runs (96 to 104 atoms): 72 to 1,249 s each on 16 vCPUs (AMD EPYC).", "rev-vdW-DF2 single point on a slab, with a search for lower electronic states, 3 runs (96 to 104 atoms): 88 to 691 s each on 16 vCPUs (AMD EPYC, Intel Xeon).", "r²SCAN+rVV10 single point on a slab, with a search for lower electronic states, 2 runs (96 to 104 atoms): 280 to 366 s each on 16 vCPUs (AMD EPYC, Intel Xeon).", "optB88-vdW single point on a slab, with a search for lower electronic states, 2 runs (96 to 104 atoms): 127 to 169 s each on 16 vCPUs (Intel Xeon).", "RPBE single point on a slab, with a search for lower electronic states, 2 runs (96 to 104 atoms): 103 to 325 s each on 16 vCPUs (Intel Xeon).", "rev-vdW-DF2 force constants of an adsorbate by finite differences in the DFT code, 2 runs (104 atoms): 559 to 686 s each on 16 vCPUs (AMD EPYC)."]}